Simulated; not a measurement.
{"material": "amorphous Sc₂Sn₂O₇ on Si", "family": "amorphous insulators on silicon, germanium and other cubic channels", "design": {"channel": "Si", "host": "Sc", "guest": "Sn", "share": 0.5, "nitrogen": 0}, "what": "one cell of amorphous Sc₂Sn₂O₇", "formula": "Sc20Sn20O70", "method": "Quenched from the melt with the learned potential PET-MAD, which also gave the vibrations, and relaxed with its cell in r²SCAN (our DFT code). The gap with vibrations is from one snapshot, so its difference from the gap at rest is noisy. A gap is at Γ. It passes over one filled level for every 20 anions, and up to as many empty ones that are spread over fewer than ten atoms. The optical permittivity is from r²SCAN in VASP.", "check_against_measurements": {"summary": "This method failed its check, against internal photoemission from one group on 12 channels and photoemission from seven groups on silicon. Between channels, a change in the insulator's conduction edge over the channel's valence edge was 0.68 eV off (root mean square), where 0.5 was allowed and predicting no change gives 0.70. A change of insulator was 0.69 eV off for electrons, against 0.64, and 0.87 for holes, against 0.92. Without silica, both were about twice as far off as predicting no change. Against internal photoemission, the conduction edges of insulators other than silica lay 0.5 eV too low on silicon, on average, and 0.5 eV too high on germanium. Barriers for holes were 0.7 eV too high on average, and Al₂O₃'s and HfO₂'s on silicon 0.9 to 2.3 eV too high. Nine of the alloy channels weren't compared, SiGe among them. The channel's gap, which the barrier for electrons subtracts, is unchecked, as are the density, the permittivity and the bonds.", "properties": {}}, "caveats": ["By our own rule, a cell is partly crystallised if its cations' strongest Bragg peak is over half a perfect crystal's. Glassy ones have 0.15 to 0.4 of it, and some lie between.", "The hybrid's gaps of these glasses can miss those of real films by about 2 eV either way. Silica's is 9.9 eV against a measured 8.9 (Afanas'ev and Stesmans, 2000)."], "quench_ps": 13.8, "partly_crystallised": false, "density_g_cm3": 5.006, "optical_permittivity_zz": 4.025, "gap_ev": {"r2scan": 2.803, "hse06": 3.83, "dielectric_dependent_pbe0": 4.558, "dielectric_dependent_pbe0_with_vibrations": 4.209}, "cations": {"Sc": {"anions_around": 6.15, "median_bond_angstrom": 2.113}, "Sn": {"anions_around": 5.5, "median_bond_angstrom": 2.051}}, "largest_force_left_ev_angstrom": 0.198, "structure_from_learned_potential": {"lattice_angstrom": [[11.462, 0.0, 0.0], [0.0, 11.462, 0.0], [0.0, 0.0, 11.462]], "sites_fractional": [["O", 0.8076, 0.9948, 0.2084], ["O", 0.732, 0.04, 0.7501], ["O", 0.2, 0.8258, 0.0351], ["O", 0.5566, 0.74, 0.3796], ["O", 0.7948, 0.709, 0.2457], ["Sc", 0.1356, 0.1501, 0.3707], ["O", 0.8314, 0.2234, 0.1289], ["O", 0.613, 0.2073, 0.9106], ["O", 0.6771, 0.5726, 0.8484], ["Sn", 0.4857, 0.4104, 0.138], ["O", 0.3356, 0.3467, 0.5852], ["Sc", 0.7239, 0.893, 0.0836], ["O", 0.9208, 0.8969, 0.648], ["O", 0.9406, 0.1385, 0.7033], ["Sc", 0.8122, 0.6801, 0.8792], ["O", 0.0202, 0.1702, 0.2448], ["Sc", 0.2158, 0.4894, 0.1925], ["Sn", 0.4854, 0.0816, 0.9405], ["Sc", 0.8985, 0.9951, 0.8167], ["Sn", 0.3092, 0.1886, 0.1252], ["Sc", 0.052, 0.7635, 0.742], ["O", 0.9156, 0.6442, 0.7246], ["O", 0.9856, 0.6862, 0.9285], ["Sc", 0.4821, 0.7014, 0.541], ["O", 0.1588, 0.991, 0.4477], ["O", 0.6754, 0.7305, 0.583], ["O", 0.759, 0.4864, 0.5934], ["O", 0.0703, 0.7791, 0.3599], ["O", 0.5217, 0.4654, 0.9755], ["O", 0.1193, 0.7844, 0.5831], ["O", 0.6629, 0.3827, 0.147], ["Sc", 0.6208, 0.5499, 0.6886], ["O", 0.1805, 0.5312, 0.003], ["O", 0.1245, 0.5568, 0.3355], ["O", 0.2335, 0.7332, 0.8064], ["O", 0.5512, 0.3188, 0.4339], ["Sn", 0.9712, 0.6437, 0.2954], ["Sn", 0.4205, 0.3119, 0.7436], ["Sn", 0.3914, 0.8114, 0.7795], ["O", 0.3185, 0.8232, 0.326], ["Sn", 0.32, 0.9324, 0.4607], ["O", 0.6977, 0.7352, 0.0186], ["O", 0.0709, 0.4072, 0.155], ["O", 0.5527, 0.6014, 0.156], ["O", 0.4891, 0.2336, 0.1454], ["Sn", 0.9444, 0.0832, 0.1093], ["O", 0.3954, 0.4751, 0.2798], ["Sc", 0.5562, 0.1427, 0.4889], ["Sn", 0.7279, 0.5518, 0.1755], ["O", 0.0397, 0.6951, 0.143], ["O", 0.8933, 0.5034, 0.2182], ["O", 0.6641, 0.9902, 0.5197], ["O", 0.6173, 0.0251, 0.0578], ["Sn", 0.7082, 0.3861, 0.4592], ["Sc", 0.6823, 0.4005, 0.9287], ["O", 0.3165, 0.3735, 0.0871], ["Sn", 0.9226, 0.2209, 0.5481], ["Sn", 0.7417, 0.889, 0.6453], ["Sc", 0.6601, 0.1742, 0.1576], ["O", 0.0458, 0.9003, 0.8474], ["O", 0.3753, 0.2124, 0.8784], ["O", 0.7396, 0.2362, 0.571], ["Sn", 0.026, 0.8364, 0.0113], ["Sn", 0.7763, 0.0126, 0.38], ["O", 0.1407, 0.2685, 0.7757], ["Sn", 0.2074, 0.3503, 0.9279], ["O", 0.8292, 0.852, 0.4311], ["O", 0.4929, 0.6817, 0.7208], ["O", 0.4161, 0.0666, 0.4429], ["Sn", 0.7285, 0.7012, 0.4143], ["Sc", 0.179, 0.8137, 0.2143], ["O", 0.9493, 0.1267, 0.9356], ["O", 0.9642, 0.3648, 0.6543], ["Sc", 0.4245, 0.664, 0.2828], ["O", 0.4718, 0.9564, 0.8188], ["O", 0.3465, 0.6202, 0.4511], ["O", 0.422, 0.7363, 0.9463], ["Sc", 0.5609, 0.6384, 0.9712], ["Sc", 0.9916, 0.5246, 0.0374], ["Sn", 0.2624, 0.6778, 0.9773], ["Sc", 0.4182, 0.4346, 0.4572], ["Sc", 0.1745, 0.654, 0.4752], ["Sc", 0.1623, 0.3621, 0.6311], ["O", 0.9258, 0.0691, 0.453], ["O", 0.024, 0.3996, 0.9186], ["O", 0.8722, 0.9295, 0.0019], ["O", 0.3025, 0.4308, 0.8039], ["Sc", 0.0097, 0.8923, 0.4927], ["O", 0.8688, 0.3305, 0.4065], ["O", 0.0935, 0.2541, 0.5028], ["Sn", 0.9685, 0.2649, 0.8245], ["O", 0.7974, 0.3119, 0.8238], ["O", 0.663, 0.1362, 0.3326], ["O", 0.2679, 0.2099, 0.2888], ["O", 0.7707, 0.8293, 0.8061], ["Sc", 0.9365, 0.3256, 0.2328], ["O", 0.0563, 0.9484, 0.1481], ["O", 0.8076, 0.5194, 0.0125], ["O", 0.531, 0.5295, 0.5415], ["O", 0.3762, 0.8401, 0.5965], ["Sn", 0.9306, 0.5289, 0.6023], ["O", 0.5827, 0.3844, 0.7519], ["O", 0.5202, 0.1816, 0.663], ["Sn", 0.6783, 0.2063, 0.7421], ["O", 0.109, 0.531, 0.5846], ["O", 0.2925, 0.6598, 0.1623], ["O", 0.6899, 0.5295, 0.3552], ["O", 0.8965, 0.6263, 0.4566], ["O", 0.1681, 0.2122, 0.0258], ["O", 0.368, 0.0408, 0.0612]]}, "structure_after_r2scan": {"lattice_angstrom": [[11.416, -0.026, 0.196], [-0.026, 11.2, 0.552], [0.196, 0.552, 11.429]], "sites_fractional": [["O", 0.7761, 0.9915, 0.1943], ["O", 0.7282, 0.0301, 0.758], ["O", 0.2076, 0.8673, 0.0047], ["O", 0.5671, 0.776, 0.3776], ["O", 0.8079, 0.7456, 0.237], ["Sc", 0.0762, 0.1353, 0.3629], ["O", 0.7875, 0.2228, 0.0829], ["O", 0.5911, 0.1689, 0.9227], ["O", 0.6766, 0.5386, 0.8579], ["Sn", 0.5215, 0.3862, 0.2093], ["O", 0.331, 0.3414, 0.574], ["Sc", 0.7169, 0.8502, 0.0932], ["O", 0.8988, 0.8864, 0.6574], ["O", 0.9403, 0.1491, 0.6958], ["Sc", 0.8251, 0.6429, 0.8663], ["O", 0.945, 0.1601, 0.2425], ["Sc", 0.1999, 0.4391, 0.2045], ["Sn", 0.4559, 0.0472, 0.9498], ["Sc", 0.9037, 0.0019, 0.8025], ["Sn", 0.3321, 0.1754, 0.1904], ["Sc", 0.068, 0.7503, 0.7517], ["O", 0.935, 0.6279, 0.7225], ["O", 0.9919, 0.6861, 0.9205], ["Sc", 0.4822, 0.7147, 0.533], ["O", 0.1352, 0.0063, 0.4923], ["O", 0.6735, 0.7285, 0.5785], ["O", 0.7678, 0.4981, 0.5948], ["O", 0.0772, 0.8048, 0.344], ["O", 0.5489, 0.4631, 0.0416], ["O", 0.1136, 0.7666, 0.5778], ["O", 0.702, 0.408, 0.1926], ["Sc", 0.6195, 0.545, 0.695], ["O", 0.2036, 0.5328, 0.0429], ["O", 0.1387, 0.5666, 0.3138], ["O", 0.2302, 0.7224, 0.8222], ["O", 0.5524, 0.3322, 0.3979], ["Sn", 0.9903, 0.6688, 0.2757], ["Sn", 0.4153, 0.2991, 0.7278], ["Sn", 0.3873, 0.7939, 0.7749], ["O", 0.3096, 0.8394, 0.3519], ["Sn", 0.2999, 0.9598, 0.4643], ["O", 0.751, 0.686, 0.0207], ["O", 0.0453, 0.3799, 0.1721], ["O", 0.5834, 0.6957, 0.1478], ["O", 0.5026, 0.2221, 0.1562], ["Sn", 0.9142, 0.0811, 0.0926], ["O", 0.443, 0.5247, 0.2719], ["Sc", 0.5557, 0.1448, 0.4822], ["Sn", 0.7353, 0.5886, 0.1808], ["O", 0.0627, 0.7113, 0.1181], ["O", 0.9023, 0.5363, 0.199], ["O", 0.6636, 0.994, 0.5223], ["O", 0.5866, 0.9674, 0.0631], ["Sn", 0.6917, 0.4124, 0.4697], ["Sc", 0.7105, 0.3789, 0.9628], ["O", 0.3308, 0.3264, 0.28], ["Sn", 0.9045, 0.2357, 0.5406], ["Sn", 0.7214, 0.8814, 0.6613], ["Sc", 0.6452, 0.1179, 0.1331], ["O", 0.0481, 0.9055, 0.8254], ["O", 0.3514, 0.1846, 0.8686], ["O", 0.7239, 0.2459, 0.5749], ["Sn", 0.0291, 0.8492, 0.9977], ["Sn", 0.7783, 0.0268, 0.3721], ["O", 0.1444, 0.2649, 0.7582], ["Sn", 0.2225, 0.3171, 0.9077], ["O", 0.8387, 0.8677, 0.422], ["O", 0.485, 0.6671, 0.7096], ["O", 0.4101, 0.0898, 0.4219], ["Sn", 0.7361, 0.7242, 0.4103], ["Sc", 0.2147, 0.899, 0.1882], ["O", 0.9694, 0.128, 0.9269], ["O", 0.9634, 0.3693, 0.6432], ["Sc", 0.4453, 0.7062, 0.2688], ["O", 0.449, 0.9458, 0.8196], ["O", 0.3592, 0.6251, 0.4509], ["O", 0.4248, 0.7126, 0.9398], ["Sc", 0.5751, 0.6332, 0.973], ["Sc", 0.0131, 0.5194, 0.0316], ["Sn", 0.2614, 0.6982, 0.0099], ["Sc", 0.4125, 0.452, 0.445], ["Sc", 0.1891, 0.6777, 0.4425], ["Sc", 0.155, 0.352, 0.5949], ["O", 0.9165, 0.0792, 0.4605], ["O", 0.0561, 0.3862, 0.9182], ["O", 0.8611, 0.9245, 0.9912], ["O", 0.3276, 0.4246, 0.807], ["Sc", 0.0018, 0.8816, 0.5018], ["O", 0.8464, 0.3469, 0.3987], ["O", 0.0762, 0.2642, 0.47], ["Sn", 0.9695, 0.2772, 0.8144], ["O", 0.7921, 0.2944, 0.8282], ["O", 0.6584, 0.1405, 0.3199], ["O", 0.2141, 0.0673, 0.2776], ["O", 0.7077, 0.7753, 0.8094], ["Sc", 0.8769, 0.3364, 0.2161], ["O", 0.0456, 0.9655, 0.1263], ["O", 0.8515, 0.4725, 0.9855], ["O", 0.5431, 0.5099, 0.5389], ["O", 0.3764, 0.8521, 0.5951], ["Sn", 0.9423, 0.542, 0.585], ["O", 0.5762, 0.3654, 0.749], ["O", 0.513, 0.1695, 0.6575], ["Sn", 0.6639, 0.1985, 0.7528], ["O", 0.1178, 0.527, 0.5533], ["O", 0.313, 0.7413, 0.1662], ["O", 0.6935, 0.5625, 0.3568], ["O", 0.9053, 0.6441, 0.4393], ["O", 0.2456, 0.2862, 0.0774], ["O", 0.3522, 0.0311, 0.0985]]}, "run_times": ["r²SCAN and HSE06 on the channel's crystal in our DFT code (8 atoms): 26 s on 16 vCPUs (Intel Xeon).", "melt, quench and vibrations of the glass with PET-MAD, 6 runs (110 atoms): 2,367 to 4,949 s each on 4 vCPUs (AMD EPYC).", "r²SCAN relaxation of the glass in our DFT code, 6 runs (110 atoms): 185 to 1,303 s each on 16 vCPUs (AMD EPYC, Intel Xeon).", "levels of the glass in our DFT code, once with HSE06 and twice with dielectric-dependent PBE0, 6 runs (110 atoms): 324 to 819 s each on 16 vCPUs (AMD EPYC, Intel Xeon).", "melt and quench of the insulator on the channel with PET-MAD, 10 runs (225 atoms): 967 to 1,393 s each on 16 vCPUs (AMD EPYC).", "r²SCAN relaxation of the stack in our DFT code, 10 runs (225 atoms): 146 to 430 s each on 16 vCPUs (AMD EPYC, Intel Xeon)."]}